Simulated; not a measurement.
{"formula": "TlGa(SeO4)2", "space_group": "C2/m", "property": "effective masses", "method": {"name": "r²SCAN without spin–orbit coupling or phonons, as the bare bands' conductivity masses, averaged over each edge's carriers at 300 K", "program": "The DFT code and BoltzTraP2 26.3.1", "known_error": "We have no test on bands as narrow as its holes', whose masses depend strongly on the functional, and whose real carriers often hop as small polarons, while in our tests the electrons' masses of 12 semiconductors were 8% off HSE06's."}, "notes": ["A carrier's mass is the harmonic mean over directions.", "The distance to the next band is the least at one k-point, among the states within 0.1 eV of the edge.", "Spin–orbit coupling on its heavy atoms can change the masses markedly.", "Coordinates of k are in the reciprocal axes of the conventional cell.", "The remaining notes are on the crystal's structure and ground state.", "The gap in r²SCAN is typically 20 to 30% too narrow, by our tests."], "structure": {"cell": {"a": 8.254, "b": 5.38, "c": 8.275, "beta": 96.23}, "sites": [["Tl", "2a", 0, 0, 0], ["Ga", "2c", 0, 0, 0.5], ["Se", "4i", 0.3767, 0, 0.6899], ["O", "4i", 0.2359, 0, 0.5327], ["O", "4i", 0.3146, 0, 0.8684], ["O", "8j", 0.0053, 0.2523, 0.326]], "relaxed_in": "r²SCAN", "starting_structure": "a calculated one from the Alexandria database"}, "values": {"electron_mass_mₑ": 0.57, "electron_masses_by_direction_mₑ": {"along b": 0.41, "at 2° from [10−1]": 0.64, "at 2° from [101]": 0.8}, "electron_density_of_states_mass_mₑ": 0.57, "effective_density_of_conduction_states_at_300_K_per_cm3": 1.1e+19, "conduction_bottom_at": "zone-boundary point k = (0, 0, 0.5)", "distance_to_the_next_conduction_band_eV": 1.31, "hole_mass_mₑ": 4.2, "hole_masses_by_direction_mₑ": {"at 14° from [10−1]": 2.9, "along b": 3.2, "at 14° from [101]": 21}, "hole_density_of_states_mass_mₑ": 9.0, "effective_density_of_valence_states_at_300_K_per_cm3": 6.7e+20, "valence_top_at": "near k = (0.03, 0.46, −0.49)", "distance_to_the_next_valence_band_eV": 0.26}, "ground_state": {"method": "r²SCAN", "program": "dft", "energy_above_hull_meV_per_atom": 0, "magnetic_order": "none"}, "run_times": {"this_property": ["r²SCAN single point with band energies, 2 runs (12 atoms, 50 k-points): 11 s (bands at 1 k-point) and 18 s (bands at 82 k-points) on 4 vCPUs (Intel Xeon).", "r²SCAN single point with band energies, 4 runs (12 atoms, 50 k-points): from 5 s (bands at 264 k-points) to 13 s (bands at 288 k-points) on 16 vCPUs, summing to 34 s.", "BoltzTraP2, band interpolation and Boltzmann transport (12 atoms, 4 bands, 594 irreducible k-points): 5 s on 4 vCPUs (AMD EPYC).", "Together these used 11 vCPU-minutes."]}}